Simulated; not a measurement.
{"formula": "Cs2Co(SO4)2·6H2O", "space_group": "P2_1/c", "property": "relaxed structure and formation energy", "method": {"name": "r²SCAN+U (U = 2.3 eV on Co)", "program": "dft", "known_error": "On oxides and halides with a U in our tests, it missed measured formation enthalpies by 0.03 eV per atom and volumes by 1% on average. Its competing phases and elements may have used one too. Put on one zero, their energies agreed within 0.13 meV per atom in nine of ten, but about one magnetic run in fifty ended in another state."}, "notes": ["The hull is built from a list of measured and predicted phases of these elements, in the same method. Most of those were relaxed by a learned potential and then loosely by DFT, which in a few left the potential's cell as it was.", "The energies of the metals with a U, and of O₂, F₂ and Cl₂, each have a shift that is fitted to measured formation enthalpies.", "The formation energy leaves out zero-point energy, which matters with so much hydrogen.", "A label such as H1 counts that element's sites, in the structure's order.", "The formation energy is relative to bcc Cs, Co's fitted energy, H₂ molecules, orthorhombic S₈ and O₂'s fitted energy.", "Our list of phases has no other structure of this formula, so none was compared.", "In our tests on oxides, the gap in r²SCAN with a U missed measured ones by 0.5 eV on average, and was about as often too wide as too narrow.", "r²SCAN+U can choose the wrong magnetic order, or give one to a crystal that really has none."], "caution": "Some of these results are doubtful; see the notes after them.", "values": {"formation_energy_eV_per_atom": -1.436, "energy_above_hull_meV_per_atom": 0, "band_gap_eV": 4.03, "gap_is_direct": true, "least_direct_gap_eV": 4.03, "density_g_per_cm3": 2.87, "volume_Å3_per_atom": 11.66, "magnetic_order": "ferromagnetic", "kind_of_order_is_decided_in_this_method": false, "net_moment_μB_per_formula_unit": 3.0, "dimensions_of_bonding": 3, "is_polar": false, "nearest_neighbours_Å": {"H–O": 0.98, "S–O": 1.48, "Co–O": 2.08, "Cs–O": 3.06}, "neighbours": {"Cs": "10 O at 3.06 to 3.62 Å [1 more O at 3.87 Å]", "Co": "6 O (2 at 2.08, 2 at 2.11 and 2 at 2.12 Å) [CoO₆ octahedron]", "H1, H3 and H6": "1 O at 0.98 Å, facing 1 O at 1.77 to 1.81 Å (O–H···O 165 to 173°)", "H2, H4 and H5": "1 O at 0.98 Å, facing 1 O at 1.70 to 1.74 Å (O–H···O 168 to 175°)", "S": "4 O (2 at 1.48 and 2 at 1.49 Å)", "O1, O3 and O5": "2 H at 0.98 Å (104 to 109° apart), 1 Co at 2.08 to 2.12 Å and 1 Cs at 3.30 to 3.62 Å", "O2 and O7": "1 S at 1.49 Å and 1 Cs at 3.06 to 3.10 Å", "O4": "1 S at 1.48 Å and 3 Cs (1 at 3.25, 1 at 3.36 and 1 at 3.47 Å)", "O6": "1 S at 1.48 Å and 2 Cs at 3.11 and 3.12 Å"}, "shortest_distances_of_other_pairs_Å": {"Cs–S": 3.73}, "lowest_mixture_of_other_formulas": [{"formula": "CoSO4·6H2O", "space_group": "C2/c", "share_of_atoms": 0.774, "formation_energy_eV_per_atom": -1.221, "structure_is_from": "the Materials Project"}, {"formula": "Cs2SO4", "space_group": "Pnma", "share_of_atoms": 0.226, "formation_energy_eV_per_atom": -2.128, "structure_is_from": "the Materials Project"}], "energy_above_that_mixture_meV_per_atom": -10}, "structure": {"cell": {"a": 6.368, "b": 12.837, "c": 9.273, "beta": 107.55}, "sites": [["Cs", "4e", 0.3587, 0.1439, 0.6326], ["Co", "2a", 0, 0, 0], ["H", "4e", 0.0168, 0.6822, 0.6513], ["H", "4e", 0.0705, 0.5961, 0.7769], ["H", "4e", 0.0865, 0.13, 0.2363], ["H", "4e", 0.317, 0.1015, 0.21], ["H", "4e", 0.3079, 0.6411, 0.519], ["H", "4e", 0.3377, 0.5597, 0.4036], ["S", "4e", 0.2577, 0.6451, 0.1027], ["O", "4e", 0.0107, 0.1089, 0.8299], ["O", "4e", 0.0585, 0.6823, 0.1397], ["O", "4e", 0.1592, 0.1138, 0.1599], ["O", "4e", 0.1944, 0.5775, 0.9675], ["O", "4e", 0.2964, 0.566, 0.4968], ["O", "4e", 0.3855, 0.7357, 0.0767], ["O", "4e", 0.3992, 0.584, 0.2325]], "relaxed_in": "r²SCAN+U (U = 2.3 eV on Co)", "before_relaxation": {"source": "a measured one from the Crystallography Open Database", "space_group": "P2_1/c", "cell": {"a": 6.365, "b": 12.826, "c": 9.318, "beta": 107.13}, "sites": [["Cs", "4e", 0.3559, 0.1446, 0.6289], ["Co", "2a", 0, 0, 0], ["H", "4e", 0.01, 0.67, 0.658], ["H", "4e", 0.046, 0.6, 0.741], ["H", "4e", 0.096, 0.123, 0.22], ["H", "4e", 0.263, 0.1, 0.198], ["H", "4e", 0.291, 0.615, 0.519], ["H", "4e", 0.335, 0.561, 0.418], ["S", "4e", 0.259, 0.6461, 0.1029], ["O", "4e", 0.0111, 0.1085, 0.8308], ["O", "4e", 0.0604, 0.6827, 0.1386], ["O", "4e", 0.1602, 0.1106, 0.1621], ["O", "4e", 0.1977, 0.5814, 0.9675], ["O", "4e", 0.2952, 0.5654, 0.4959], ["O", "4e", 0.3892, 0.736, 0.0813], ["O", "4e", 0.3951, 0.5833, 0.2292]]}}, "measured": ["Measured at an unlisted temperature: a = 6.365 Å, b = 12.826 Å, c = 9.318 Å and β = 107.13° (Euler et al., Zeitschrift für Kristallographie - New Crystal Structures 218, 409, 2003; COD 8100509). The relaxed volume is 0.6% smaller. In the measured cell, the relaxed fractional coordinates put every atom but H within 0.06 Å of its measured place, and every H within 0.36 Å. A measured place of H is often rough, above all where it was found with X-rays, which hardly see H and put it too near the atom that it is bonded to."], "notes_on_the_results": {"notes": ["DFT reaches this structure both by itself and after a learned potential has taken the relaxation's first steps. No distortion of lower symmetry was looked for, except any that an order of spins or orbitals brings, so the crystal may be unstable against one.", "The lowest orders that were compared lie within 1 meV per magnetic atom of each other, so in this method the crystal would order only below about 10 K, if at all, unless other pairs of spins couple more strongly.", "The relaxed crystal is itself among the listed phases, one from the Materials Project, and the Materials Project or the COD lists a sample in its space group.", "The magnetic order is undecided, since the lowest states are too close to rank with confidence.", "Occupations of the d shells' natural orbitals, out of 1 for each spin, with U = 2.3 eV on Co: Co, majority 1.00 × 5 and minority 1.00 × 2, 0.11, 0.09, 0.02.", "The electrons with a U may settle in several states, and this is the lowest that a search found in this cell.", "The band gap is direct, at the zone-boundary point k = (0.5, 0.5, −0.5). Both edges of the gap belong to the minority spin. The valence bands are as high at the zone-boundary point k = (0.5, 0, 0), to within 0.01 eV. Here k is in the reciprocal axes of the conventional cell."]}, "run_times": {"relaxation_and_ground_state": ["The learned potential PET-OMat, first guess at the structure, which DFT may not use (62 atoms): 13 s on 4 vCPUs (Intel Xeon).", "r²SCAN+U single point, 18 runs: from 10 s (62 atoms, 12 k-points, light settings) to 1.7 min (62 atoms, 63 k-points, spin-polarised) on 16 vCPUs, summing to 8.9 min.", "r²SCAN+U search for the lowest filling of the orbitals, 3 runs (62 atoms, 6 k-points, spin-polarised, light settings): 34 s to 6.8 min each on 16 vCPUs (AMD EPYC), summing to 13 min.", "r²SCAN+U relaxation, 2 runs (62 atoms, 12 k-points, spin-polarised, 7 steps): 40 to 51 s each on 16 vCPUs (AMD EPYC).", "r²SCAN+U single point with band energies, 2 runs (62 atoms, 63 k-points, spin-polarised): 71 s (bands at 40 k-points) and 1.9 min (bands at 70 k-points) on 16 vCPUs (AMD EPYC).", "Together these used 7.1 vCPU-hours."]}}